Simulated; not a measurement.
{"formula": "Au2BiSb3", "space_group": "R-3", "property": "optical response and colour of a metal", "method": {"name": "r²SCAN+rVV10", "program": "dft", "known_error": "In our tests on 21 metals, its reflectance near 633 nm missed the measured one by 4 percentage points in the median, but by 19 to 28 in copper, TiN and AuAl₂, and in an earlier test by 38 in VN."}, "notes": ["The spectrum is that of independent particles, without local fields or spin–orbit coupling. The free electrons' damping isn't calculated, but taken as 0.1 eV. The transitions between bands are smeared by 0.1 eV, and their lifetimes, which would smooth peaks and dips, are left out.", "A reflectance is a flat surface's at normal incidence, and the colour is that of its mirror reflection in daylight. They and ε are means over polarisations. The film is free-standing and has that mean ε, and the sunlight is AM1.5G. The sphere is far smaller than the wavelength, and a value for a range is a mean over photon energy.", "r²SCAN+rVV10 puts the filled d bands of Au too high, so any transitions from them begin too low, in a true metal by some tenths of an eV.", "The lowest plasmon is taken as the first energy at which ε₁ rises through zero with an ε₂ under 2, or under 5 if that zero is sharp. The strongest peak of energy loss can lie far higher. Over 8 eV ε₁ often grazes zero, so the plasmon can be many eV wide, and another zero could have counted. Its energy hasn't been tested against measurement."], "structure": {"cell": {"a": 9.662, "c": 11.452}, "sites": [["Au", "3a", 0, 0, 0], ["Au", "9e", 0.5, 0, 0], ["Bi", "6c", 0, 0, 0.3689], ["Sb", "18f", 0.0034, 0.2527, 0.8759]], "relaxed_in": "r²SCAN+rVV10", "starting_structure": "a calculated one, made by putting other elements into a structure from the Materials Project or the Crystallography Open Database and relaxing it with the learned potential PET-OMat"}, "values": {"unscreened_plasma_energy_of_free_electrons_eV": 4.67, "polarisation_of_plasmon_and_onset": "none, as they are those of the mean ε", "lowest_plasmon_eV": 14.88, "interband_onset_eV": null, "reflectance_percent": {"450 nm": 65, "550 nm": 64, "633 nm": 65, "650 nm": 65}, "permittivity_at_633_nm": {"ε1": -6.4, "ε2": 34}, "interband_ε2": {"0.5 eV": 64, "0.75 eV": 37, "1 eV": 31, "1.25 eV": 39, "1.5 eV": 42, "2 eV": 33, "3 eV": 18, "5 eV": 5.0}, "plasmonic_quality_−ε1/ε2_at_633_nm": 0.19, "colour_CIELAB": {"L*": 84, "a*": 1, "b*": 0, "C*": 1}, "sunlight_absorbed_by_an_opaque_piece_percent": 35, "daylight_through_a_10_nm_film_percent": 14, "width_of_hyperbolic_range_eV": 0.0, "absorption_of_a_small_sphere_in_water_um2_per_um3": {"400 to 700 nm": 9.8, "700 to 1350 nm": 3.6}, "mean_interband_ε2_from_800_to_2500_nm": 40}, "ground_state": {"method": "r²SCAN+rVV10", "program": "dft", "energy_above_hull_meV_per_atom": 9, "magnetic_order": "none"}, "notes_on_the_results": {"notes": ["The mean ε₁ first rises through zero at 0.98 eV, but with an ε₂ of 33 that is too damped to count as a plasmon. The lowest zero that is sharp, or has little loss, is the plasmon at 14.88 eV.", "Up to 8 eV, the mean ε₂ of the transitions between bands has a local peak of 43 at 1.4 eV. It is already over 1 at 0.3 eV, the lowest energy that is looked at, so no onset is given. A clear window, in which it stays under 1 just above the plasmon, is looked for only where the plasmon lies under 5 eV.", "The absorption of a small sphere of it in water has no strong, clear peak between 0.5 and 5 eV, but rises to 105 μm² per μm³ by 5 eV. The sphere's plasmon needs ε₁ near −3.5 and a small ε₂.", "From 1.47 eV to 1.72 eV, ε₁ is negative for one polarisation and positive for another. But to count as hyperbolic it has to be larger in size than ε₂ in both, and no such range is 0.05 eV wide. Within that stretch it comes nearest at 1.52 eV, where ε is 3.2 + 40i across c and −3.7 + 47i along c."]}, "run_times": {"this_property": ["r²SCAN+rVV10 single point with independent-particle optics (12 atoms, 250 k-points, 185 bands, k·p interpolation between the k-points): 57 s on 16 vCPUs (AMD EPYC)."]}}